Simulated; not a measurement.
{"formula": "Ba5Si2Sb", "space_group": "I4/mcm", "property": "magnetic ground state among collinear orders", "method": {"name": "r²SCAN", "program": "dft", "known_error": "On metals with no moment on V to Ni or in an f shell in our tests, it told rightly whether a magnet has a net moment or is an antiferromagnet in 4 of 7, gave moments to 7 of 18 that have no magnetic order, and made weak magnets' moments several times too large. Its competing phases and elements may have used any of our builds. Put on one zero, their energies agreed within 0.13 meV per atom in nine of ten, but about one magnetic run in fifty ended in another state."}, "notes": ["The moments are spins alone, and a site's is that within a sphere whose radius is about 0.4 of its atom's shortest bond.", "A label such as Ba2 counts that element's sites, in the structure's order.", "The values leave out spin–orbit coupling."], "caution": "Some of these results are doubtful; see the notes after them.", "structure": {"cell": {"a": 8.767, "c": 16.255}, "sites": [["Ba", "4c", 0, 0, 0], ["Ba", "16l", 0.1749, 0.6749, 0.1403], ["Si", "8h", 0.3978, 0.8978, 0], ["Sb", "4a", 0, 0, 0.25]], "relaxed_in": "r²SCAN", "starting_structure": "a calculated one from the Alexandria database"}, "values": {"magnetic_order": "antiferromagnetic", "kind_of_order_is_decided_in_this_method": true, "net_moment_μB_per_formula_unit": 0.0, "site_moments_μB": {"Ba2": [0.04, -0.04]}, "list_of_orders": [{"order": "the ground state's order (spins opposed in half of the Ba2–Ba2 pairs at 4.02 Å and all of the other Ba2–Ba2 pairs at 4.57 Å)", "energy_meV_per_magnetic_atom": -3.4}, {"order": "spins opposed in none of the Ba2–Ba2 pairs at 4.02 Å and all of the other Ba2–Ba2 pairs at 4.57 Å", "energy_meV_per_magnetic_atom": -2.9}, {"order": "spins opposed in all of the Ba2–Ba2 pairs at 4.02 Å and all of the other Ba2–Ba2 pairs at 4.57 Å", "energy_meV_per_magnetic_atom": -2.8}, {"order": "parallel spins", "energy_meV_per_magnetic_atom": 0}]}, "ground_state": {"method": "r²SCAN", "program": "dft", "energy_above_hull_meV_per_atom": 0}, "notes_on_the_results": {"notes": ["By their coarse meshes of k-points, the list's energies can be several meV off.", "Spins are opposed in half of the Ba2–Ba2 pairs at 4.02 Å and in none at 4.34 Å. Each spin is spread over several atoms or lies between them. The spin density's absolute value adds up to 0.89 μB per formula unit, and the moments within atomic spheres, without their signs, to 0.15. The state that counts as parallel spins has a net moment of 1.00 μB per formula unit. DFT often gives a metal weak moments that the real one lacks, so this one's may not be real.", "This is the lowest state found from 17 collinear starts. The list's distances and energies, per magnetic atom, are from rougher runs with fewer k-points, on the structure relaxed from parallel spins. With the two compared states relaxed and with the full k-points, this state lies 3.1 meV per magnetic atom below parallel spins. Most of the moment lies outside the spheres of the atoms that count as magnetic, so these energies aren't couplings between those atoms' spins. The list leaves out the starts that lost their opposed spins, or that were compared only on other k-points, and some higher states. The atoms that count as magnetic here are 4/5 of the Ba."]}}